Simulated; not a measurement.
{"formula": "Ag3ZnF7", "space_group": "Cm", "property": "surface energy and band edges", "of": {"face": "(1 1 0)", "terminations": ["F, with Ag at 0.56 Å beneath it as cut", "AgF, with F at 0.87 Å beneath it as cut"]}, "method": {"name": "r²SCAN on a slab", "program": "dft"}, "notes": ["The slab's two sides differ, so its energy and stress are their means, and any pair of numbers is in the order of the terminations.", "The slab is bare and stoichiometric. A learned potential (PET-OMat) chose its cut and starting positions, from which r²SCAN relaxed it, with its middle held.", "The remaining notes are on the crystal's structure and ground state.", "r²SCAN can choose the wrong magnetic order, or give one to a crystal that really has none."], "caution": "Some of these results are doubtful; see the notes after them.", "values": {"mean_surface_energy_J_per_m2": null, "ionisation_energy_eV": null, "electron_affinity_eV": null}, "structure": {"cell": {"a": 7.563, "b": 7.767, "c": 5.572, "beta": 114.2}, "sites": [["Ag", "2a", 0, 0, 0], ["Ag", "4b", 0.0077, 0.2745, 0.5018], ["Zn", "2a", 0.5036, 0, 0.9999], ["F", "2a", 0.3341, 0, 0.1947], ["F", "2a", 0.6621, 0, 0.778], ["F", "2a", 0.9959, 0, 0.4585], ["F", "4b", 0.1429, 0.3019, 0.2446], ["F", "4b", 0.3713, 0.2045, 0.7591]], "relaxed_in": "r²SCAN", "starting_structure": "a calculated one from the Alexandria database", "slab": {"atoms": 44, "thickness_A": 20.6, "surface_cell": {"a": 5.42, "b": 5.57, "gamma": 106.6}}}, "ground_state": {"method": "r²SCAN", "program": "dft", "energy_above_hull_meV_per_atom": 63, "magnetic_order": "antiferromagnetic"}, "notes_on_the_results": {"notes": ["Those differ slightly, which adds to the error of any difference between the runs, and can by itself fail a check.", "More than 3.5 Å below the face, neighbouring atoms move 0.6 Å against each other as the slab relaxes, so it may no longer be a piece of this crystal. So its figures are unreliable, and none is given as a value.", "The cut breaks 17.3 Ag–F (2.14 to 2.64 Å) bonds per nm², besides 3.5 Ag–F (2.70 Å) contacts, for the two new faces together.", "The remaining notes are on the crystal's structure and ground state.", "Started from a learned potential's guess instead, DFT relaxes the crystal into another form, with space group P-1 and 13.65 Å³ per atom, which is 5 meV per atom lower.", "Without a U, the gap in r²SCAN of a compound with moments on an open d shell can be several times too narrow."], "on_the_method": {"known_error": "None applies, since it gives no value."}}, "run_times": {"this_property": ["The learned potential PET-OMat, first guess at the structure, which DFT may not use (11 atoms): 13 s on 4 vCPUs (AMD EPYC).", "The learned potential PET-OMat, screening and relaxations of candidate slabs, 3 runs (at most 96 atoms): from 1.7 min (1 face) to 6.3 min (13 faces) on 16 vCPUs (Intel Xeon), summing to 10 min.", "r²SCAN single point, 31 runs (spin-polarised): from 17 s (11 atoms, 240 k-points) to 28 min (132 atoms, 12 k-points, cell with vacuum) on 16 vCPUs, summing to 4.6 h.", "r²SCAN single point (132 atoms, 35 k-points, spin-polarised, cell with vacuum): 19 min on 32 vCPUs (Intel Xeon).", "r²SCAN relaxation in a fixed cell, 13 runs (spin-polarised, cell with vacuum): from 3.0 min (33 atoms, 49 k-points, 3 steps) to 20 min (66 atoms, 35 k-points, 6 steps) on 16 vCPUs (Intel Xeon), summing to 2.4 h.", "r²SCAN relaxation in a fixed cell (132 atoms, 20 k-points, spin-polarised, cell with vacuum, 9 steps): 36 min on 32 vCPUs (Intel Xeon).", "r²SCAN single point with band energies, 3 runs (spin-polarised): from 15 s (11 atoms, 147 k-points, bands at 1 k-point) to 26 min (66 atoms, 70 k-points, bands at 29 k-points, cell with vacuum) on 16 vCPUs (Intel Xeon), summing to 39 min.", "r²SCAN single point with band energies (132 atoms, 35 k-points, bands at 17 k-points, spin-polarised, cell with vacuum): 32 min on 32 vCPUs (Intel Xeon).", "r²SCAN single point with band energies (11 atoms, 48 k-points, bands at 1 k-point, spin-polarised): 26 s on 4 vCPUs (Intel Xeon).", "r²SCAN single point (132 atoms, 35 k-points, spin-polarised, cell with vacuum): 76 min on 32 vCPUs (Intel Xeon).", "r²SCAN relaxation in a fixed cell, with its SCF unconverged (33 atoms, 25 k-points, spin-polarised, cell with vacuum): 13 min on 16 vCPUs (Intel Xeon).", "r²SCAN relaxation in a fixed cell (33 atoms, 25 k-points, spin-polarised, cell with vacuum, 17 steps): 96 min on 32 vCPUs (Intel Xeon).", "HSE06 single point with band energies (11 atoms, 48 k-points, bands at 4 k-points, spin-polarised): 42 s on 16 vCPUs (Intel Xeon).", "Together these used 269 vCPU-hours.", "These runs were for 6 cuts of its faces together."]}}